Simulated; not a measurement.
{"formula": "SrSnSi3O9", "space_group": "P-6c2", "property": "point defect", "of": {"defect": "interstitial H"}, "method": {"name": "HSE06 supercell at one k-point, with the atoms held where r²SCAN left them after a search in PBEsol, and corrected for its size", "program": "VASP 6.6.1, with our DFT code for the band gap and the permittivities, and pydefect 0.10.1 for the correction"}, "notes": ["Charges from +1 to −1 were calculated, in a supercell of 84 atoms whose images lie 9.9 Å apart. There, at one mean-value k-point, away from Γ, VASP relaxed twelve defect structures with PBEsol, and then, with r²SCAN, the best at each charge that the defect held. A relaxation stops, often at its first step in the second functional, once it is predicted to gain under 4 meV more in the first or 8 meV in the second, and that gain is counted. One that runs out of steps may have up to 50 meV left. The size correction (after Kumagai and Oba) uses a static permittivity of 7.2 to 7.6 by axis.", "VASP then ran HSE06 on three of the defect's structures and on the perfect cell, with the atoms held. Those are the states that were stable in r²SCAN or might become so, and the hybrid hasn't tested any other charge. The valence-band top is the perfect cell's highest level, moved by r²SCAN's step from its k-point to the true top, and the gap of 5.7 eV is HSE06's by our DFT code. These values leave out spin–orbit coupling, which hardly changes the ground state's gap.", "Only its likeliest places were calculated, so a lower one may have been missed. Only the nearest neighbours are listed, so longer bonds may be left out.", "The remaining notes are on the crystal's structure and ground state.", "The gap in r²SCAN is typically 20 to 30% too narrow, by our tests."], "caution": "Some of these results are doubtful; see the notes after them.", "structure": {"cell": {"a": 6.614, "c": 9.902}, "sites": [["Sr", "2a", 0, 0, 0], ["Sn", "2c", "1/3", "2/3", 0], ["Si", "6k", 0.4379, 0.0497, 0.25], ["O", "6k", 0.4157, 0.2852, 0.25], ["O", "12l", 0.0873, 0.3969, 0.1135]], "relaxed_in": "r²SCAN", "starting_structure": "a guess, made by putting other elements into another crystal's structure, and relaxing or resizing it with learned potentials"}, "values": {"host_band_gap_eV": 5.73, "stable_charges": [1, -1], "transition_levels": [{"charges": "+1/-1", "above_valence_band_eV": 4.35, "below_conduction_band_eV": 1.38}]}, "ground_state": {"method": "r²SCAN", "program": "our DFT code", "energy_above_hull_meV_per_atom": 0, "magnetic_order": "none"}, "notes_on_the_results": {"notes": ["As the Fermi level rises through the gap, the defect's charge goes from +1 to −1. (+1/−1) lies 4.35 eV above the valence-band top and 1.38 eV below the conduction-band bottom. It takes more than one electron at once (negative U), and there the charge 0 lies 0.60 eV higher.", "Counting from the valence-band top, the study from r²SCAN's energies, in the same gap, has (+1/0) at 4.12 eV; (0/−1) unsettled at 4.44 eV. That study's energy at a charge of 0 isn't plain r²SCAN's, whose self-interaction tends to spread a carrier. The trapped electron's energy is taken from its orbital, as calculated in the same structure without that carrier. Not all of that study's levels are settled.", "At a charge of +1, it has 1 O at 1.05 Å. At a charge of −1, it has 2 Sr at 2.27 Å, 3 O at 2.52 Å and 3 Si at 2.71 Å.", "With self-interaction taken out, the study in r²SCAN traps an electron 1.61 eV from the conduction-band bottom, at a charge of 0. Methods can differ by half an eV or more on such a carrier, even on one structure.", "HSE06 often makes so wide a gap too narrow, by a few tenths of an eV or, in the widest, by over 2 eV, so levels may lie further from one edge or both than is given, and one just inside the true gap may be missed."], "on_the_method": {"known_error": "This sort of defect wasn't checked systematically, but donors' levels deeper than 0.1 eV were 0.3 eV from measured ones on average, and anion vacancies' 0.5 eV."}}, "run_times": {"this_property": ["Our DFT code, r²SCAN single point (28 atoms, 48 k-points): 28 s on 4 vCPUs (Intel Xeon).", "Our DFT code, HSE06 single point with band energies (28 atoms, 18 k-points, bands at 1 k-point): 35 s on 16 vCPUs (AMD EPYC).", "Our DFT code, r²SCAN single point with band energies (28 atoms, 75 k-points, bands at 4 k-points): 21 s on 4 vCPUs (Intel Xeon).", "Our DFT code, r²SCAN DFPT Γ-point phonons, permittivity and Born charges with their ground state (28 atoms, 48 k-points, further k-points of its own for the field's response): 81 s on 16 vCPUs (AMD EPYC).", "pydefect, finite-size charge corrections, 18 runs: 2 to 3 s each on 4 vCPUs (AMD EPYC), summing to 42 s.", "Its runs, timed or not, include those on the perfect crystal, and the semilocal search for the defect's structures."]}}